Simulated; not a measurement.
{"formula": "Ti6SnSb", "space_group": "Amm2", "property": "Mössbauer parameters", "of": {"nucleus": "119Sn"}, "method": {"name": "r²SCAN", "program": "dft", "known_error": "In our tests its isomer shifts missed 27 measured ones by 0.12 mm/s on average, and its splittings were typically a quarter off, and too large for tin(II)."}, "notes": ["The parameters are for atoms at rest. Velocities are for the γ ray of 23.87 keV. The splitting has the sign of eQVzz, for the excited level's tabulated quadrupole moment Q of −132 mb (Stone, IAEA, INDC(NDS)-0833, 2021).", "The hyperfine field rests on the calculated magnetic order, leaves out its orbital and dipolar parts, and isn't given as a value. At Sb in Pd₂MnSb it was 15% too large (Phys. Rev. C 13, OSTI 7362589).", "The isomer shift is against CaSnO₃ or SnO₂, from the density at the nucleus by a straight line that is fitted to the measured shifts of 27 sites. How well it ranks similar crystals hasn't been tested.", "Spin–orbit coupling is left out, which can move the gradients at and beside Sn and Sb. In our tests it moved some heavy elements' by next to nothing, and Bi's in Bi₂Se₃ by over half.", "The gradients are those of the magnetic state, whose order, uneven filling of the orbitals or slight distortion can give a site a gradient or an asymmetry that the structure's symmetry forbids.", "The remaining notes are on the crystal's structure and ground state.", "r²SCAN can give a metal moments that are too large, or that the real one lacks, and can choose the wrong order."], "caution": "The crystal's structure or ground state is in some doubt; see the notes after the results.", "structure": {"cell": {"a": 4.729, "b": 6.215, "c": 9.719}, "sites": [["Ti", "2a", 0, 0, 0], ["Ti", "2b", 0.5, 0, 0.2589], ["Ti", "4d", 0, 0.232, 0.7229], ["Ti", "4e", 0.5, 0.2341, 0.5369], ["Sn", "2a", 0, 0, 0.4591], ["Sb", "2b", 0.5, 0, 0.7993]], "relaxed_in": "r²SCAN", "starting_structure": "a calculated one from the Alexandria database"}, "values": {"sites": {"Sn": {"isomer_shift_mm_per_s": 1.51, "quadrupole_splitting_mm_per_s": -0.25, "Vzz_1e21_V_per_m2": 2.87, "asymmetry": 0.67, "Vzz_axis": "along b (towards a neighbouring Ti)", "contact_hyperfine_field_T": null}}}, "ground_state": {"method": "r²SCAN", "program": "dft", "energy_above_hull_meV_per_atom": 10, "magnetic_order": "antiferromagnetic"}, "notes_on_the_results": {"notes": ["At Sn the calculation gives a contact hyperfine field of size 1.9 T.", "By Löwdin's projections, Sn's valence shell holds 1.37 s and 3.47 p electrons, of which the p orbital along the axis of Vzz holds 1.15 electrons, and the two across it 1.16 each on average. These counts move charge from anions to cations, so they compare only between sites with like neighbours, and to about 0.03 electron. In our tests an imbalance of under 0.2 electron followed the gradient poorly. In a few test crystals an s electron was worth about +3.6 mm/s of shift, and a p electron −0.4.", "The remaining notes are on the crystal's structure and ground state.", "Another structure of this formula, one from OQMD in space group Pm-3, lies 6 meV per atom below the crystal."]}, "run_times": {"this_property": ["r²SCAN single point with electric field gradients, 2 runs (16 atoms, spin-polarised): 96 s (320 k-points) and 2.6 min (700 k-points) on 16 vCPUs (AMD EPYC).", "r²SCAN single point (16 atoms, 320 k-points, spin-polarised): 2.0 min on 16 vCPUs (AMD EPYC).", "Together these used 1.7 vCPU-hours."]}}